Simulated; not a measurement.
{"formula": "MgCu2", "space_group": "Fd-3m", "property": "an error bar on a formation energy", "method": {"name": "BEEF-vdW's ensemble, starting from the crystal as relaxed in r²SCAN", "program": "VASP 6.6.1", "settings": {"compare": "elements"}, "run_in": "BEEF-vdW", "as_run": ["Energies in BEEF-vdW, by VASP. Each spread is one standard deviation over its ensemble of functionals, with the structures and densities held.", "The crystal was relaxed again in BEEF-vdW, without spin, as its ground state had no moments, and its volume grew by 7.1%."], "by_quantity": ["formation energy: BEEF-vdW, with its ensemble's spread"], "in_general": "The crystal, its elements and competing phases are relaxed in BEEF-vdW, a trained functional with an ensemble of variants (Wellendorff et al., 2012). Of our 124 nonmagnetic compounds, 65% had a measured enthalpy within one spread. BEEF-vdW's formation enthalpies were 0.18 eV per atom too shallow for insulators, 0.12 for carbides, nitrides and borides, and about right for intermetallics. The spread misses errors that all variants share, as in NiO. VASP gives the energies, their parts, forces and stresses, and ASE makes the ensemble's members from the parts. Our own scripts step the structures to their minima, take differences between phases, and work out the members' spread and shares."}, "notes": ["Energies in BEEF-vdW, by VASP. Each spread is one standard deviation over its ensemble of functionals, with the structures and densities held.", "It wasn't set against any competing phase."], "structure": {"origin_choice": 2, "cell": {"a": 6.957}, "sites": [["Mg", "8a", 0.125, 0.125, 0.125], ["Cu", "16d", 0.5, 0.5, 0.5]], "relaxed_in": "r²SCAN", "starting_structure": "a measured one from the Crystallography Open Database"}, "values": {"formation_energy_in_BEEF-vdW_in_eV_per_atom": -0.138, "spread_of_the_formation_energy_over_BEEF-vdW's_ensemble_in_eV_per_atom": 0.047}, "notes_on_the_results": {"notes": ["The crystal was relaxed again in BEEF-vdW, without spin, as its ground state had no moments, and its volume grew by 7.1%.", "Formation energy: −0.138 eV per atom, with a spread of 0.047, from hcp Mg (space group P6_3/mmc) and fcc Cu (space group Fm-3m)."], "on_the_method": {"uncertainty_of_the_calculation": {"formation energy": "0.05 eV per atom"}}}, "run_times": {"this_calculation": ["VASP, BEEF-vdW single point, 2 runs (6 atoms): 9 s (4×4×4 k-mesh, light settings) and 59 s (8×8×8 k-mesh) on 16 vCPUs.", "The learned potential PET-OMat, finite-difference Hessian to precondition DFT's relaxation (6 atoms): 9 s on 4 vCPUs (AMD EPYC).", "VASP, BEEF-vdW relaxation (6 atoms, 6×6×6 k-mesh, 4 steps): 1.7 min on 16 vCPUs (AMD EPYC).", "VASP, BEEF-vdW single point with its error ensemble, 3 runs: from 12 s (1 atom, 20×20×20 k-mesh) to 41 s (6 atoms, 8×8×8 k-mesh) on 16 vCPUs (AMD EPYC), summing to 79 s.", "Together these used 67 vCPU-minutes."]}}